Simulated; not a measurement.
{"formula": "Ca2MnAl2Si3O13", "space_group": "P2_1/m", "property": "electric field gradients and quadrupole couplings", "method": {"name": "r²SCAN+U (U = 1.7 eV on Mn)", "program": "dft", "known_error": "In our tests on 74 crystals, none a known magnet or with a U, 83 quadrupole couplings lay typically 10% from the measured ones, but small ones can be far off, and in four salts with nearly degenerate d orbitals Fe's Mössbauer splittings were mostly 1.6 to 3 times too large."}, "notes": ["The gradients are for atoms at rest. Vzz is the tensor's principal value of largest size. A coupling is the size of eQVzz/h, for the isotope's tabulated quadrupole moment Q (Stone, IAEA, INDC(NDS)-0833, 2021). A site's number counts its element's sites in the structure's order.", "The gradients are those of the magnetic state, whose order, uneven filling of the orbitals or slight distortion can give a site a gradient or an asymmetry that the structure's symmetry forbids. Where it makes a site's atoms differ, the largest is given. An NQR line leaves out the hyperfine field of that order, which would split it.", "The remaining notes are on the crystal's structure and ground state.", "In our tests on oxides, the gap in r²SCAN with a U missed measured ones by 0.5 eV on average, and was about as often too wide as too narrow.", "r²SCAN+U can choose the wrong magnetic order, or give one to a crystal that really has none."], "caution": "Some of these results are doubtful; see the notes after them.", "values": {"sites": {"Ca1": {"Vzz_1e21_V_per_m2": -4.47, "asymmetry": 0.46, "isotope": "43Ca", "quadrupole_coupling_size_MHz": 4.4, "highest_NQR_line_MHz": 0.923}, "Ca2": {"Vzz_1e21_V_per_m2": -4.06, "asymmetry": 0.82, "isotope": "43Ca", "quadrupole_coupling_size_MHz": 4.01, "highest_NQR_line_MHz": 0.797}, "Mn": {"Vzz_1e21_V_per_m2": 7.75, "asymmetry": 0.49, "isotope": "55Mn", "quadrupole_coupling_size_MHz": 61.8, "highest_NQR_line_MHz": 17.8}, "Al1": {"Vzz_1e21_V_per_m2": -6.23, "asymmetry": 0.71, "Vzz_axis": "towards a neighbouring O", "isotope": "27Al", "quadrupole_coupling_size_MHz": 22.1, "highest_NQR_line_MHz": 6.14}, "Al2": {"Vzz_1e21_V_per_m2": 2.52, "asymmetry": 0.79, "Vzz_axis": "at 76° to its shortest bond (to O)", "isotope": "27Al", "quadrupole_coupling_size_MHz": 8.94, "highest_NQR_line_MHz": 2.45}, "Si1": {"Vzz_1e21_V_per_m2": -4.09, "asymmetry": 0.38}, "Si2": {"Vzz_1e21_V_per_m2": 2.28, "asymmetry": 0.17}, "Si3": {"Vzz_1e21_V_per_m2": 4.42, "asymmetry": 0.36}, "O1": {"Vzz_1e21_V_per_m2": -9.95, "asymmetry": 0.17, "isotope": "17O", "quadrupole_coupling_size_MHz": 6.16, "highest_NQR_line_MHz": 1.84}, "O2": {"Vzz_1e21_V_per_m2": 4.04, "asymmetry": 0.35, "isotope": "17O", "quadrupole_coupling_size_MHz": 2.5, "highest_NQR_line_MHz": 0.734}, "O3": {"Vzz_1e21_V_per_m2": -4.17, "asymmetry": 0.51, "isotope": "17O", "quadrupole_coupling_size_MHz": 2.58, "highest_NQR_line_MHz": 0.74}, "O4": {"Vzz_1e21_V_per_m2": 7.19, "asymmetry": 0.1, "isotope": "17O", "quadrupole_coupling_size_MHz": 4.45, "highest_NQR_line_MHz": 1.33}, "O5": {"Vzz_1e21_V_per_m2": 5.61, "asymmetry": 0.01, "isotope": "17O", "quadrupole_coupling_size_MHz": 3.47, "highest_NQR_line_MHz": 1.04}, "O6": {"Vzz_1e21_V_per_m2": 6.68, "asymmetry": 0.29, "isotope": "17O", "quadrupole_coupling_size_MHz": 4.14, "highest_NQR_line_MHz": 1.22}, "O7": {"Vzz_1e21_V_per_m2": -11.0, "asymmetry": 0.29, "isotope": "17O", "quadrupole_coupling_size_MHz": 6.78, "highest_NQR_line_MHz": 2.0}, "O8": {"Vzz_1e21_V_per_m2": 6.79, "asymmetry": 0.52, "isotope": "17O", "quadrupole_coupling_size_MHz": 4.2, "highest_NQR_line_MHz": 1.2}, "O9": {"Vzz_1e21_V_per_m2": 8.03, "asymmetry": 0.74, "isotope": "17O", "quadrupole_coupling_size_MHz": 4.97, "highest_NQR_line_MHz": 1.37}, "O10": {"Vzz_1e21_V_per_m2": 4.72, "asymmetry": 0.48, "isotope": "17O", "quadrupole_coupling_size_MHz": 2.92, "highest_NQR_line_MHz": 0.841}}}, "structure": {"cell": {"a": 8.878, "b": 5.729, "c": 10.078, "beta": 111.6}, "sites": [["Ca", "2e", 0.2203, 0.25, 0.5882], ["Ca", "2e", 0.5842, 0.25, 0.8381], ["Mn", "2a", 0, 0, 0], ["Al", "2d", 0.5, 0, 0.5], ["Al", "2e", 0.977, 0.25, 0.2807], ["Si", "2e", 0.3027, 0.25, 0.981], ["Si", "2e", 0.6014, 0.25, 0.2652], ["Si", "2e", 0.8668, 0.25, 0.675], ["O", "2e", 0.028, 0.25, 0.1269], ["O", "2e", 0.3114, 0.25, 0.8282], ["O", "2e", 0.3698, 0.25, 0.4458], ["O", "2e", 0.4936, 0.25, 0.0919], ["O", "2e", 0.6722, 0.25, 0.6167], ["O", "2e", 0.7885, 0.25, 0.2863], ["O", "2e", 0.9428, 0.25, 0.8587], ["O", "4f", 0.0591, 0.5158, 0.3697], ["O", "4f", 0.2182, 0.0187, 1.0203], ["O", "4f", 0.44, 0.5185, 0.6645]], "relaxed_in": "r²SCAN+U (U = 1.7 eV on Mn)", "starting_structure": "a calculated one from the Materials Project"}, "ground_state": {"method": "r²SCAN+U", "program": "dft", "energy_above_hull_meV_per_atom": 67, "magnetic_order": "ferromagnetic", "kind_of_order_is_decided_in_this_method": false}, "notes_on_the_results": {"notes": ["By Löwdin's projections, Al1's p orbital along the axis of Vzz holds 0.45 electrons, and the two across it 0.40 each on average; Al2's p orbital along the axis of Vzz holds 0.39 electrons, and the two across it 0.40 each on average. These counts move charge from anions to cations, so they compare only between sites with like neighbours, and to about 0.03 electron. In our tests an imbalance of under 0.2 electron followed the gradient poorly.", "Where the asymmetry is near 1, Vzz's sign and axis say little.", "The remaining notes are on the crystal's structure and ground state.", "The crystal's relaxation moved far from the starting structure.", "The magnetic order is undecided, since the lowest states are too close to rank with confidence.", "The electrons with a U may settle in several states, and this is the lowest that a search found in this cell."]}, "run_times": {"this_property": ["r²SCAN+U single point with electric field gradients (42 atoms, 96 k-points, spin-polarised): 1.8 min on 16 vCPUs (Intel Xeon).", "r²SCAN+U single point (42 atoms, 96 k-points, spin-polarised): 2.6 min on 16 vCPUs (Intel Xeon).", "Together these used 71 vCPU-minutes."]}}